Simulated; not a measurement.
{"guest": "O", "face": "Ru(0001)", "about": "O on the face and between the atoms under it. That bears on whether it gathers at the face of a growing film of Ru, or is buried in it. The face was cut from the crystal with a = 2.71, c = 4.28 Å.", "coverage": "9 O atoms in the cell, or 15.7 on each nm². One goes under the face while the others stay on their sites.", "method": "Plane-wave PAW DFT in VASP 6.6.1, with its usual datasets at 450 eV. rev-vdW-DF2 made the structures, from the proposals of the learned potential PET-MAD. RPBE, BEEF-vdW and r²SCAN+rVV10 are single points on those, with all lengths scaled to each one's own lattice. The face is an ideal one, in a small cell with no other defect, and energies are electronic unless they say otherwise. The slab is Ru54, 10.6 Å thick with its lowest 18 atoms held, in a cell of 0.57 nm² by 24.2 Å. Its k-mesh is 3×3 for structures and 4×4 shifted for energies, which are extrapolated from a Gaussian smearing of 0.2 eV, and have a dipole correction. The slab's runs have no spin, and each state was tested for a magnet from one start in rev-vdW-DF2. Against rev-vdW-DF2's, lengths are +0.9% in RPBE, +0.8% in BEEF-vdW, -0.3% in r²SCAN+rVV10. A depth is measured from the surface that a ball of radius 4 Å traces as it rolls over the film's nuclei. An atom is on the face where that is negative, shallow down to 2.15 Å, and deep from there to 4.3 Å.", "search": "PET-MAD relaxed 64 layers on the lone atom's sites, and DFT 1 of them. The layer is the lowest whose atoms all stay apart and on the face. The atom that goes under is PET-MAD's most weakly bound, among those whose removal moves no other by over 0.9 Å, if there are any. PET-MAD relaxed 160 starts of that atom, on the face and under it, and found 28 minima that leave the other atoms on their sites. DFT relaxed the lowest few of each zone. A zone's state is the lowest that ended there. Any structure in which whole planes of the film had slid was set aside, even if lower, since these values are for the unfaulted film. PET-MAD then tried 47 bands between near minima, and 48 pushes of the atom. A top is the highest saddle that DFT converged on the lowest route that was found between two states, and was followed down on both sides. A route may begin at any site on the face whose depth is less than −0.8 Å, since moves along the face are taken to be easier. A lower state or route may exist, and a hop this near the face needn't have the bulk's barrier. Last, as a test, each buried state with a film atom over 0.6 Å off its clean site was shaken at random, by about 0.08 Å an atom, and relaxed again. One such shake can miss an unstable state.", "known_errors": ["Our check against measurements, mostly quoted ones, had only lone atoms in pure metals, with no halogen and only two on a lattice site. It added the interstitials' zero-point energies. For the deepest H's energy against the enthalpy of solution in the bulk, in 14 cases (H), rev-vdW-DF2 was off by a mean 0.11 eV (24% of their mean size), and by 21% in the changes between them, which met our mark. The first figure is 42% in RPBE, 52% in BEEF-vdW and 23% in r²SCAN+rVV10. For the face's state against the deepest, beside the enthalpy of segregation, in 15 cases (C, S, Si and H), rev-vdW-DF2 was off by a mean 0.29 eV (23% of their mean size), and by 56% in the changes between them, which missed our mark. The first figure is 25% in RPBE, 25% in BEEF-vdW and 30% in r²SCAN+rVV10. Those on a lattice site were off by 0.70 eV (50%) and 0.75 eV (79%), against measurements that we had marked beforehand as weak.", "For the barriers against measured ones, most of which are of diffusion in the bulk and were set beside the inner hop's, in 15 cases (C, H, N and O), rev-vdW-DF2 was off by a mean 0.24 eV (18% of their mean size), and by 34% in the changes between them, which missed our mark. The first figure is 17% in RPBE, 19% in BEEF-vdW and 19% in r²SCAN+rVV10.", "In random samples, the differences between a case's states and tops moved by a mean 0.01 eV (1% of their mean size) and at most 0.10 eV, in 174 cases, with two more k-points each way in rev-vdW-DF2. Lone atoms' formation energies then moved by a mean 0.01 eV (1% of their mean size) and at most 0.14 eV, in 171 cases. The Bader charges' grid wasn't tested.", "Our DFT code, a second code with its own datasets, differed on the energies between states and tops by a mean 0.02 eV (1% of their mean size) and at most 0.14 eV, in 122 cases, and in r²SCAN+rVV10 by a mean 0.02 eV (1% of their mean size) and at most 0.15 eV, in 122 cases. It didn't repeat the formation energies.", "On lattice sites, a larger slab moved those differences in rev-vdW-DF2 by a mean 0.11 eV (13% of their mean size) and at most 0.53 eV, in 18 cases, and the formation energies by a mean 0.09 eV (5% of their mean size) and at most 0.59 eV, in 20 cases.", "Between the atoms, a larger slab moved those differences in rev-vdW-DF2 by a mean 0.08 eV (4% of their mean size) and at most 0.37 eV, in 9 cases, and the formation energies by a mean 0.05 eV (4% of their mean size) and at most 0.20 eV, in 9 cases.", "With three times the starts, on the same potential, 1 of 119 states and 1 of 15 tops were new or over 0.05 eV lower."], "states": {"on the face": {"mean_formation_energy_eV": {"from": "H2O less H2, in the gas", "rev-vdW-DF2": 0.05, "RPBE": 0.49, "BEEF-vdW": 0.26, "r²SCAN+rVV10": 0.02, "range": "0.47 eV, 229% of their mean size", "signs": "too near zero to tell"}, "in_rev-vdW-DF2": {"depth_Å": -1.52, "height_over_the_clean_face's_outermost_atoms_Å": 1.33, "nearest_neighbours_Å": {"Ru": [1.98, 1.98, 1.98]}, "nearest_other_guest_Å": 2.71, "bader_charge_e": -0.71, "largest_move_of_a_film_atom_Å": 0.12, "strain_energy_of_the_film_without_its_guests_on_the_structures_mesh_eV": 0.86, "wavenumbers_cm-1": "499 503 558", "it_and_its_neighbours_Å": "O 0.00 0.00 1.33; Ru 1.35 -0.78 0.12; Ru 0.00 1.56 0.12; Ru -1.35 -0.78 0.12; O -1.35 -2.35 1.33; O 1.35 2.35 1.33; O 4.06 -2.35 1.33; O 1.35 -2.35 1.33; O -1.35 2.35 1.33; O 4.06 2.35 1.33; O -2.71 0.00 1.33; O 2.71 0.00 1.33"}}, "shallow": {"energy_over_that_on_the_face_eV": {"rev-vdW-DF2": 2.3, "RPBE": 2.35, "BEEF-vdW": 2.32, "r²SCAN+rVV10": 2.42, "range": "0.12 eV, 5% of their mean size", "signs": "agree"}, "in_rev-vdW-DF2": {"depth_Å": 1.68, "height_over_the_clean_face's_outermost_atoms_Å": -1.25, "nearest_neighbours_Å": {"Ru": [1.91, 1.93, 1.94, 1.94]}, "nearest_other_guest_Å": 3.3, "bader_charge_e": -0.9, "largest_move_of_a_film_atom_Å": 0.66, "strain_energy_of_the_film_without_its_guests_on_the_structures_mesh_eV": 3.41, "wavenumbers_cm-1": "568 588 705", "it_and_its_neighbours_Å": "O 0.00 0.00 -1.25; Ru 0.00 0.02 0.66; Ru 0.00 -1.73 -2.12; Ru -1.49 0.88 -2.13; Ru 1.49 0.88 -2.13; O 2.75 -1.49 1.39; O -2.77 3.08 1.38; O 0.00 -1.69 1.59; O -2.75 -1.49 1.39; O 2.77 3.08 1.38; O 0.00 3.16 1.38; O 1.56 0.87 1.56; O -1.55 0.87 1.56"}}, "deep": {"energy_over_that_on_the_face_eV": {"rev-vdW-DF2": 2.74, "RPBE": 2.74, "BEEF-vdW": 2.72, "r²SCAN+rVV10": 2.85, "range": "0.13 eV, 5% of their mean size", "signs": "agree"}, "in_rev-vdW-DF2": {"depth_Å": 2.79, "height_over_the_clean_face's_outermost_atoms_Å": -2.64, "nearest_neighbours_Å": {"Ru": [1.89, 1.91, 1.92, 1.92]}, "nearest_other_guest_Å": 4.4, "bader_charge_e": -0.92, "largest_move_of_a_film_atom_Å": 0.33, "strain_energy_of_the_film_without_its_guests_on_the_structures_mesh_eV": 3.31, "wavenumbers_cm-1": "600 616 732", "it_and_its_neighbours_Å": "O 0.00 0.00 -2.64; Ru 0.00 0.04 -4.52; Ru 0.00 -1.73 -1.82; Ru -1.50 0.92 -1.87; Ru 1.50 0.91 -1.87; O 2.75 -1.47 1.48; O 1.30 -3.94 1.45; O 0.00 -1.52 1.50; O -2.75 -1.47 1.48; O -1.30 -3.94 1.45; O 0.00 3.18 1.46; O 1.44 0.82 1.48; O -1.44 0.81 1.48"}}}, "barriers": {"rates": "By transition-state theory for one atom, at kT/h over the highest in free energy of the top and the two states, with no tunnelling or count of equivalent paths. Only that atom vibrates, harmonically and as in rev-vdW-DF2, with modes under 50 cm⁻¹ raised to that. At a top it has the two modes across its own motion.", "°C": [200, 300, 400], "from the face to the shallow state": {"route": "PET-MAD's route has 4 saddles, of which DFT tried the highest 1. DFT tried the tops of 2 routes.", "inward": {"barrier_eV": {"rev-vdW-DF2": 4.79, "RPBE": 4.73, "BEEF-vdW": 4.63, "r²SCAN+rVV10": 5.08, "range": "0.45 eV, 9% of their mean size"}, "rev-vdW-DF2_zero_point_change_to_the_top_eV": -0.01, "rev-vdW-DF2_prefactor_at_300_°C_per_s": "6.8e+12", "log10_rate_constant_per_s": {"rev-vdW-DF2": [-38.1, -29.2, -22.9], "RPBE": [-37.4, -28.6, -22.5], "BEEF-vdW": [-36.4, -27.8, -21.7], "r²SCAN+rVV10": [-41.2, -31.7, -25.1], "range": [4.8, 3.9, 3.4]}}, "outward": {"barrier_eV": {"rev-vdW-DF2": 2.49, "RPBE": 2.37, "BEEF-vdW": 2.31, "r²SCAN+rVV10": 2.66, "range": "0.35 eV, 14% of their mean size"}, "rev-vdW-DF2_zero_point_change_to_the_top_eV": -0.03, "rev-vdW-DF2_prefactor_at_300_°C_per_s": "8.6e+12", "log10_rate_constant_per_s": {"rev-vdW-DF2": [-13.3, -8.7, -5.5], "RPBE": [-12.1, -7.7, -4.6], "BEEF-vdW": [-11.4, -7.1, -4.1], "r²SCAN+rVV10": [-15.2, -10.2, -6.8], "range": [3.8, 3.1, 2.7]}}, "top_in_rev-vdW-DF2": {"depth_Å": 0.88, "height_over_the_clean_face's_outermost_atoms_Å": -0.74, "nearest_neighbours_Å": {"Ru": [1.86, 1.88, 1.88]}, "nearest_other_guest_Å": 3.19, "bader_charge_e": -0.95, "largest_move_of_a_film_atom_Å": 0.48, "strain_energy_of_the_film_without_its_guests_on_the_structures_mesh_eV": 3.88, "wavenumbers_cm-1": "611 780", "it_and_its_neighbours_Å": "O 0.00 0.00 -0.74; Ru -0.01 0.82 -2.42; Ru 1.44 -0.08 0.46; Ru -1.45 -0.08 0.45; O -1.41 -1.71 1.56; O 1.28 2.97 1.39; O 4.06 -1.67 1.42; O 1.40 -1.71 1.56; O -1.30 2.97 1.40; O -0.01 -3.99 1.40; O -2.77 0.74 1.59; O 2.76 0.74 1.59"}, "minima_on_its_two_sides_in_rev-vdW-DF2": {"outer": {"is": "shallow", "depth_Å": 0.63, "eV_against_the_top_on_the_structures_mesh": -0.85}, "inner": {"is": "shallow", "depth_Å": 0.7, "eV_against_the_top_on_the_structures_mesh": -1.61}}}, "from the shallow state to the deep state": {"route": "PET-MAD's route has 1 saddle. DFT tried the tops of 2 routes.", "inward": {"barrier_eV": {"rev-vdW-DF2": 1.69, "RPBE": 1.54, "BEEF-vdW": 1.55, "r²SCAN+rVV10": 1.75, "range": "0.21 eV, 13% of their mean size"}, "rev-vdW-DF2_zero_point_change_to_the_top_eV": -0.03, "rev-vdW-DF2_prefactor_at_300_°C_per_s": "8.4e+12", "log10_rate_constant_per_s": {"rev-vdW-DF2": [-4.8, -1.7, 0.5], "RPBE": [-3.3, -0.4, 1.6], "BEEF-vdW": [-3.4, -0.5, 1.5], "r²SCAN+rVV10": [-5.5, -2.2, 0.1], "range": [2.2, 1.8, 1.5]}}, "outward": {"barrier_eV": {"rev-vdW-DF2": 1.24, "RPBE": 1.15, "BEEF-vdW": 1.16, "r²SCAN+rVV10": 1.31, "range": "0.16 eV, 13% of their mean size"}, "rev-vdW-DF2_zero_point_change_to_the_top_eV": -0.03, "rev-vdW-DF2_prefactor_at_300_°C_per_s": "8.9e+12", "log10_rate_constant_per_s": {"rev-vdW-DF2": [0.0, 2.3, 3.9], "RPBE": [1.0, 3.1, 4.6], "BEEF-vdW": [0.9, 3.1, 4.6], "r²SCAN+rVV10": [-0.8, 1.7, 3.4], "range": [1.8, 1.4, 1.2]}}, "top_in_rev-vdW-DF2": {"depth_Å": 2.18, "height_over_the_clean_face's_outermost_atoms_Å": -2.02, "nearest_neighbours_Å": {"Ru": [1.87, 1.88, 1.88, 2.21]}, "nearest_other_guest_Å": 3.81, "bader_charge_e": -0.93, "largest_move_of_a_film_atom_Å": 0.44, "strain_energy_of_the_film_without_its_guests_on_the_structures_mesh_eV": 4.17, "wavenumbers_cm-1": "693 729", "it_and_its_neighbours_Å": "O 0.00 0.00 -2.02; Ru 0.00 -1.86 -1.85; Ru -1.60 0.97 -2.15; Ru 1.60 0.97 -2.15; Ru 0.00 0.10 -4.23; O 2.76 -1.50 1.43; O -2.76 3.01 1.43; O 0.00 -1.62 1.52; O -2.76 -1.50 1.43; O 2.76 3.01 1.43; O 0.00 3.13 1.38; O 1.43 0.78 1.42; O -1.43 0.78 1.42"}, "minima_on_its_two_sides_in_rev-vdW-DF2": {"outer": {"is": "shallow", "depth_Å": 1.68, "eV_against_the_top_on_the_structures_mesh": -1.67}, "inner": {"is": "deep", "depth_Å": 2.78, "eV_against_the_top_on_the_structures_mesh": -1.31}}}}, "run_times": ["rev-vdW-DF2 single points on a crystal at several volumes in VASP (2 atoms): 370 s on 16 vCPUs (AMD EPYC).", "RPBE single points on a crystal at several volumes in VASP (2 atoms): 45 s on 16 vCPUs (AMD EPYC).", "BEEF-vdW single points on a crystal at several volumes in VASP (2 atoms): 384 s on 16 vCPUs (AMD EPYC).", "r²SCAN+rVV10 single points on a crystal at several volumes in VASP (2 atoms): 132 s on 16 vCPUs (AMD EPYC).", "a search with the learned potential PET-MAD, 9 runs (54 to 63 atoms): 17 to 2,089 s each on 16 vCPUs (AMD EPYC).", "rev-vdW-DF2 relaxation of a slab in VASP, with the learned potential PET-MAD choosing the steps, 14 runs (54 to 63 atoms): 709 to 14,518 s each on 16 vCPUs (AMD EPYC, Intel Xeon).", "rev-vdW-DF2 single point on a slab in VASP, with Bader's charges by critic2, 8 runs (54 to 63 atoms): 633 to 1,307 s each on 16 vCPUs (AMD EPYC).", "RPBE, BEEF-vdW and r²SCAN+rVV10 single points on a slab in VASP, 6 runs (54 to 63 atoms): 3,623 to 5,204 s each on 16 vCPUs (AMD EPYC, Intel Xeon).", "rev-vdW-DF2 test for spin in VASP (54 atoms): 2,623 s on 16 vCPUs (AMD EPYC).", "rev-vdW-DF2 test for spin, force constants of a guest, and single point without it in VASP, 5 runs (63 atoms): 3,723 to 4,490 s each on 16 vCPUs (AMD EPYC, Intel Xeon).", "rev-vdW-DF2 search for a saddle in VASP, with the learned potential PET-MAD choosing the steps, 6 runs (63 atoms): 2,211 to 4,002 s each on 16 vCPUs (AMD EPYC, Intel Xeon).", "rev-vdW-DF2 relaxations from a saddle's two sides in VASP, with the learned potential PET-MAD choosing the steps, 3 runs (63 atoms): 2,052 to 7,774 s each on 16 vCPUs (AMD EPYC).", "rev-vdW-DF2 band between two minima in VASP, with the learned potential PET-MAD choosing the steps (63 atoms): 17,245 s on 32 vCPUs (AMD EPYC).", "rev-vdW-DF2 relaxation of a molecule, and its single points in four functionals, in VASP, 2 runs (2 to 3 atoms): 132 to 209 s each on 16 vCPUs (AMD EPYC)."]}